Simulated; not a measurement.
{"formula": "Fr2NaAmCl6", "space_group": "Fm-3m", "property": "refractive index and optical absorption", "method": {"name": "r²SCAN+rVV10 by independent particles, moved to HSE06's gap, without excitons, local fields, phonons or spin–orbit coupling", "program": "dft", "known_error": "We have no test on magnets, and in our tests on 54 other crystals with direct gaps over 1.2 eV, it missed the refractive index measured below the gap by 3% on average."}, "notes": ["Spin–orbit coupling, which is left out, splits a partly filled f shell, and may change the gap and this spectrum markedly.", "The onsets share the error of HSE06's gap. We have no test on such magnets, and in our tests on four magnetic dioxides of actinides HSE06 missed the measured gap by 0.3 eV on average.", "The remaining notes are on the crystal's structure and ground state.", "Nearly all the compounds of Am and Fr from which the hull is built are copies of like elements' compounds, so a missing competing phase is likelier than usual.", "A partly filled 5f shell has several states in r²SCAN, and a calculation can end in one that is up to 0.1 eV per atom above the lowest, with another gap and another ranking of the magnetic orders. In our tests against measurement, r²SCAN bound trivalent americium too weakly, by about 0.8 eV for each Am atom, and tetravalent by 0.4. So it can make americium divalent where it really isn't.", "The ground state's moments on americium are the spins alone, without the orbital moments that spin–orbit coupling brings. In trivalent americium, the usual kind, the orbital moment cancels the spin, so americium may really have no moment.", "r²SCAN puts the filled 5f levels of americium too high and the empty ones too low, so the real gap may be much wider than r²SCAN's, as it was by 1.5 to 2 eV in our tests of three dioxides.", "With spin–orbit coupling a gap in r²SCAN+rVV10 is usually too narrow, so it needn't be nearer the real one than the gap without.", "r²SCAN+rVV10 can choose the wrong magnetic order, or give one to a crystal that really has none."], "caution": "Some of these results are doubtful; see the notes after them.", "values": {"refractive_index_at_long_wavelengths": 1.66, "electronic_permittivity": 2.76, "refractive_index_at_589_nm": 1.68, "abbe_number": 40, "onset_of_direct_absorption_at_1_per_μm_eV": 3.11, "onset_above_band_gap_eV": 0.1, "onset_of_direct_absorption_at_10_per_μm_eV": 6.76, "direct_absorption_at_589_nm_per_μm": 0, "efficiency_of_an_ideal_solar_cell_0.5_μm_thick_by_direct_absorption_percent": 1.4}, "structure": {"cell": {"a": 10.816}, "sites": [["Fr", "8c", 0.25, 0.25, 0.25], ["Na", "4a", 0, 0, 0], ["Am", "4b", 0.5, 0.5, 0.5], ["Cl", "24e", 0.2511, 0, 0]], "relaxed_in": "r²SCAN+rVV10", "starting_structure": "a guess, made by putting other elements into another crystal's structure, with its cell estimated from like compounds, by learned potentials and a fit to DFT's volumes"}, "ground_state": {"method": "r²SCAN+rVV10", "program": "dft", "energy_above_hull_meV_per_atom": 0, "magnetic_order": "ferromagnetic", "kind_of_order_is_decided_in_this_method": false}, "notes_on_the_results": {"notes": ["Every transition is moved up by 2.42 eV, which makes the least direct gap 3.07 eV, as in HSE06. The band gap in HSE06 is 3.01 eV, and without phonons nothing is absorbed between the two.", "The transition across r²SCAN+rVV10's least direct gap, at L, is forbidden or nearly so: its Kane energy 2|p|²/m is under 0.01 eV. No transition at that point up to 3.0 eV higher has a mean Kane energy of 1 eV.", "The polarisations' onsets lie close together: their spread, from where one reaches 1 per μm to where all do, is 0.01 eV.", "Up to 10 eV, the mean ε₂, smoothed by 0.1 eV, has 5 peaks, of which the lowest in energy and the most prominent are 0.22 at 5.0 eV, 1.1 at 7.5 eV, 2.4 at 9.1 eV and 3.1 at 9.8 eV.", "Sunlight (AM1.5G) offers 1.8 mA/cm² above the band gap of 3.01 eV, of which a film 500 nm thick on a mirror, with no reflection at its front, absorbs 0.6 by direct transitions. With only the radiative loss of a perfect absorber with that gap, a film's efficiency would be 1.4%. That is as uncertain as the absorption near the edge.", "The shift exceeds the gap that it corrects, so the strength of the absorption near the edge is uncertain. Where that absorption is strong, the index is uncertain too, even at long wavelengths. In a magnet one shift for all transitions is crude, and those within an ion's own shell, which colour many such crystals, are missing. Its magnetic order, with its orbitals, has less symmetry than the given structure, and so adds to any difference between polarisations. Domains, or warmth, would average that part out. With Am, spin–orbit coupling could lower the edge by anything from almost nothing to about 1.2 eV, and no value from this spectrum is corrected for that. If p, d or f levels of Am form a band edge, spin–orbit coupling mixes them, which can brighten a weak or forbidden transition, though not one that parity forbids. r²SCAN+rVV10 misplaces the f levels of Am, so the transitions from or to them are unreliable.", "The order of its spins splits polarisations that the given structure makes alike, so the spread of the onsets is unsure, and the birefringence may owe something to that order.", "The remaining notes are on the crystal's structure and ground state.", "The magnetic order is undecided, since the lowest states are too close to rank with confidence. The spins lie 7.6 Å or more apart and hardly couple, so they would be paramagnetic at all but the lowest temperatures.", "A distortion to a lower symmetry strains the crystal by up to 0.8% and shifts atoms by up to 0.02 Å, which is averaged out in the structure that is given."]}, "run_times": {"this_property": ["HSE06 single point with band energies, 2 runs (10 atoms, 3×3×3 k-mesh, bands at 3 k-points, spin-polarised): 1.7 to 2.4 min each on 32 vCPUs.", "PBEsol+U single point, 2 runs (10 atoms, 2×2×2 k-mesh, spin-polarised): 14 to 19 s each on 4 vCPUs (Intel Xeon).", "PBEsol+U search for the lowest filling of the orbitals (10 atoms, 2×2×2 k-mesh, spin-polarised, light settings): 51 s on 4 vCPUs (Intel Xeon).", "r²SCAN+rVV10 single point with independent-particle optics (10 atoms, 5×5×5 k-mesh, 68 empty bands, k·p interpolation between the k-points, spin-polarised): 21 min on 4 vCPUs (Intel Xeon).", "r²SCAN+rVV10 single point with independent-particle optics (10 atoms, 5×5×5 k-mesh, 1 k-point for the optics, 29 empty bands, spin-polarised): 46 s on 16 vCPUs (Intel Xeon).", "Together these used 3.9 vCPU-hours."]}}